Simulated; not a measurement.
{"formula": "Sc4GeAs2Se", "space_group": "P2/m", "property": "surface energy and work function", "of": {"face": "(1 1 1)", "termination": "Sc4GeAs2Se, with Sc4GeAs2Se at 2.74 Å beneath it as cut"}, "method": {"name": "r²SCAN on a slab", "program": "dft", "known_error": "In our r²SCAN tests, work functions were 0.2 eV too low on average and up to 0.7 (37 faces of 16 crystals), and five elements' mean surface energies within 21% of measurement; compounds' are untested."}, "notes": ["The surface stress is rough: in our test on one face of a metal, it went from 0.8 to 1.9 N/m with the mesh and the thickness.", "The cut breaks 6.6 Sc–As (2.70 to 2.75 Å), 3.3 Sc–Ge (2.74 Å) and 3.3 Sc–Se (2.79 Å) bonds per nm², for the two new faces together.", "The slab is bare and stoichiometric. A learned potential (PET-OMat) chose its cut and starting positions, from which r²SCAN relaxed it. A reconstruction may have been missed, and no other thickness was tried."], "values": {"surface_energy_J_per_m2": 0.74, "work_function_eV": 4.16, "tensile_surface_stress_averaged_over_directions_N_per_m": 1.6, "outer_atoms_move_out_from_slab_middle_A": {"Sc": -0.11, "Se": 0.07, "As": 0.1, "Ge": 0.12}}, "structure": {"cell": {"a": 6.71, "b": 3.867, "c": 6.737, "beta": 109.24}, "sites": [["Sc", "2m", 0.2556, 0, 0.7598], ["Sc", "2n", 0.2519, 0.5, 0.2475], ["Ge", "1a", 0, 0, 0], ["As", "1e", 0.5, 0.5, 0], ["As", "1g", 0.5, 0, 0.5], ["Se", "1f", 0, 0.5, 0.5]], "relaxed_in": "r²SCAN", "starting_structure": "a calculated one from the Alexandria database", "slab": {"atoms": 32, "thickness_A": 11.0, "surface_cell": {"a": 7.74, "b": 7.77, "gamma": 89.9}}}, "ground_state": {"method": "r²SCAN", "program": "dft", "energy_above_hull_meV_per_atom": 15, "magnetic_order": "none"}, "run_times": {"this_property": ["The learned potential PET-OMat, first guess at the structure, which DFT may not use (8 atoms): 10 s on 4 vCPUs (Intel Xeon).", "The learned potential PET-OMat, screening and relaxations of candidate slabs, 3 runs (at most 112 atoms): from 27 s (1 face) to 2.7 min (14 faces) on 16 vCPUs (AMD EPYC), summing to 3.8 min.", "r²SCAN relaxation in a fixed cell, 3 runs (cell with vacuum, 4 steps): from 24 s (24 atoms, 50 k-points) to 62 s (32 atoms, 30 k-points) on 16 vCPUs, summing to 2.2 min.", "r²SCAN single point, 6 runs: from 22 s (8 atoms, 1,176 k-points) to 72 s (32 atoms, 49 k-points, cell with vacuum) on 16 vCPUs, summing to 4.0 min.", "Together these used 2.7 vCPU-hours.", "These runs were for 3 cuts of its faces together."]}}